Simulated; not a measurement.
{"formula": "K2TlNiF6", "space_group": "R-3", "property": "magnetic ground state among collinear orders", "method": {"name": "r²SCAN+U (U = 2.4 eV on Ni)", "program": "dft", "known_error": "On oxides and halides with a U in our tests, it told rightly whether a magnet has a net moment or is an antiferromagnet in 158 of 184, missed measured ordered moments by 0.3 μB on average, and gave an order to 10 of 11 that really have none. Its competing phases and elements may have used any of our builds. Put on one zero, their energies agreed within 0.13 meV per atom in nine of ten, but about one magnetic run in fifty ended in another state."}, "notes": ["The moments are spins alone, and a site's is that within a sphere whose radius is about 0.4 of its atom's shortest bond.", "A label such as F2 counts that element's sites, in the structure's order.", "The values with spin–orbit coupling rest on a further run, with no atom moved and the spins started along c. All the others leave it out.", "In our tests on five chlorides and bromides, the gap in r²SCAN with a U was up to 1.5 eV too narrow. We have tested no fluoride, whose gap may be several eV too narrow."], "caution": "Some of these results are doubtful; see the notes after them.", "structure": {"cell": {"a": 6.093, "c": 29.726}, "sites": [["K", "6c", 0, 0, 0.1189], ["K", "6c", 0, 0, 0.361], ["Tl", "3a", 0, 0, 0], ["Tl", "3b", 0, 0, 0.5], ["Ni", "6c", 0, 0, 0.2432], ["F", "18f", 0.0207, 0.4448, 0.8693], ["F", "18f", 0.0421, 0.4339, 0.3869]], "relaxed_in": "r²SCAN+U (U = 2.4 eV on Ni)", "starting_structure": "a calculated one from the Open Quantum Materials Database"}, "values": {"magnetic_order": "antiferromagnetic", "kind_of_order_is_decided_in_this_method": true, "net_moment_μB_per_formula_unit": 0.0, "site_moments_μB": {"Ni": [1.72, -1.72], "F2": [0.04, -0.04]}, "with_spin_orbit": {"sizes_of_spin_moments_μB": {"Ni": 1.71}}, "without_it_on_the_same_k_points": {"sizes_of_spin_moments_μB": {"Ni": 1.72}}}, "ground_state": {"method": "r²SCAN+U", "program": "dft", "energy_above_hull_meV_per_atom": 83}, "notes_on_the_results": {"notes": ["By their coarse meshes of k-points, the list's energies can be several meV off.", "The runs in the list of orders had another structure, spin state or filling of the orbitals than the ground state, so their energies don't measure the coupling of its spins.", "The crystal's relaxation began in space group I4/m with 10 atoms in the primitive cell, and didn't keep that symmetry.", "Spins are opposed in all of the Ni–Ni pairs at 5.75 Å and in none at 6.09 Å. The spins form (001) layers 4.5 to 5.4 Å apart, two up and two down. With its spins parallel, the net moment is 2.00 μB per formula unit, which counts the spin outside the spheres too.", "This is the lowest state found from 13 collinear starts. The list's distances and energies, per Ni, are from rougher runs with fewer k-points, on one structure from earlier in the search, far from the final one. With the two compared states relaxed and with the full k-points, this state lies 4.8 meV per Ni below parallel spins. The list leaves out further states, from +61 up. In the list, the states at 0, +54 and +99 are metals.", "This order ends lower than in the list, after a relaxation that shifts atoms by up to 0.59 Å.", "Parallel spins gain 208 meV per Ni on leaving the crystal's symmetry, under which the electrons share a degenerate level's orbitals equally. That comes from filling some of those orbitals rather than others, together with the distortion, and mostly from the filling if the atoms hardly move. The comparison of the orders allows for it."]}}